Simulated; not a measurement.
{"formula": "AgScP2Se6", "space_group": "P-31c", "property": "point defect", "of": {"defect": "I on Se's site"}, "method": {"name": "r²SCAN+rVV10 supercell at one k-point, searched from several starting structures in PBEsol, corrected for its size, and set against HSE06's band edges", "program": "VASP 6.6.1, with our DFT code for the band edges and the permittivity, and pydefect 0.10.1 for the correction", "known_error": "Twenty donors' levels were 0.15 eV from measured ones on average, but the seven deeper than 0.1 eV were 0.4 off and the worst 1.4; formation energies were 0.5 eV off for Schottky and Frenkel pairs, nearly all in halides, and a like calculation of neutral oxygen vacancies was 0.8 eV off."}, "notes": ["Charges from +1 to −1 were calculated, in a supercell of 60 atoms whose images lie 11.2 Å apart. There, at one mean-value k-point, away from Γ, VASP relaxed twelve defect structures with PBEsol, and then, with r²SCAN+rVV10, the best at each charge that the defect held. A relaxation stops, often at its first step in the second functional, once it is predicted to gain under 4 meV more in the first or 8 meV in the second, and that gain is counted. One that runs out of steps may have up to 50 meV left. The size correction (after Kumagai and Oba) uses a static permittivity of 6.2 to 14.7 by axis.", "I₂ is taken as no richer than at 1000 K and 1 bar, and all else is at 0 K.", "Only the nearest neighbours are listed, so longer bonds may be left out.", "The remaining notes are on the crystal's structure and ground state.", "r²SCAN+rVV10 puts Cu's and Ag's filled d levels too high, so such a compound's gap is typically 0.6 to 1.1 eV too narrow, and can close."], "structure": {"cell": {"a": 6.465, "c": 13.42}, "sites": [["Ag", "2c", "1/3", "2/3", 0.25], ["Sc", "2a", 0, 0, 0.25], ["P", "4f", "1/3", "2/3", 0.6668], ["Se", "12i", 0.0212, 0.3308, 0.6194]], "relaxed_in": "r²SCAN+rVV10", "starting_structure": "a calculated one from the Materials Project"}, "values": {"host_band_gap_eV": 2.39, "stable_charges": [1, -1], "further_charges_may_be_stable": true, "transition_levels": [{"charges": "+1/-1", "above_valence_band_eV": 1.11, "below_conduction_band_eV": 1.27}], "formation_energy_with_fermi_level_at_valence_band_top_eV": {"+1": 0.84, "0": 2.03, "-1": 3.07}, "formation_energy_with_fermi_level_in_mid_gap_eV": 1.87, "growth_for_these_energies": {"favours_the_defect": "most", "chemical_potentials_from_elements_at_0_K_eV": {"I": -1.06, "Se": -0.27}, "in_equilibrium_with": ["I₂ gas at 1000 K and 1 bar", "solid Ag₃P₁₁ from the Materials Project", "solid Sc₂Se₃ from the Materials Project", "solid AgScSe₂ from the Materials Project"]}, "capture_of_a_carrier": {"charge_before": 1, "captures": "electron", "zero_phonon_line_eV": 1.2, "relaxation_energy_eV": 0.56, "mean_phonon_energy_meV": 20, "huang_rhys_factor": 28.1, "classical_barrier_to_nonradiative_capture_eV": 0.18, "emission_peak_if_radiative_eV": 0.64, "emission_width_at_300_K_eV": 0.41}}, "ground_state": {"method": "r²SCAN+rVV10", "program": "our DFT code", "energy_above_hull_meV_per_atom": 0, "magnetic_order": "none"}, "notes_on_the_results": {"notes": ["Aligned by the mean electrostatic potential, HSE06's valence-band top lies 0.34 eV below r²SCAN+rVV10's, and its conduction-band bottom 0.32 eV above r²SCAN+rVV10's, whose gap is 1.73 eV with the supercell's settings. Unless it is said below, a deep level stays put while those edges move, so its depth changes by that edge's shift.", "The level (+1/−1) takes more than one electron at once, but there the charge 0 lies 0.07 eV higher, so near that a negative U isn't shown.", "At a charge of +1, it has 1 P at 2.52 Å and 1 Sc at 2.97 Å, where Se had 1 P at 2.19 Å and 1 Sc at 2.72 Å. At a charge of −1, it has 1 Sc at 2.76 Å and 1 Ag at 3.00 Å, where Se had 1 P at 2.19 Å, 1 Sc at 2.72 Å and 1 Ag at 2.89 Å (of which 1 P is now 3.58 Å away), and one P atom has moved 1.3 Å away from the defect's site.", "At a charge of +1 the defect can capture an electron from the conduction-band bottom, which frees 1.20 eV. The atoms then move, by 5.6 amu^½ Å in mass-weighted distance, and give 0.56 eV to phonons, so the emission peaks at 0.64 eV. Of that relaxation, 0.08 eV is the correction for the cell's size, mostly for the ions' polarisation beyond it. The motion and its forces are only those within the cell. By the forces that set off that motion, the phonons' mean energy is 20 meV, and so the Huang–Rhys factor is 28. That makes the band 0.25 eV wide at half its height in the cold, and 0.41 eV at 300 K. The two states' parabolas cross 0.18 eV up, which is the classical barrier to capture without light. Any error in HSE06's gap passes into these energies. This capture is at the level (+1/0), 1.19 eV above the valence-band top and 1.20 eV below the conduction-band bottom. That isn't among the levels above, since the state at a charge of 0 misses being stable by 0.07 eV where it comes nearest. In that state, with one unpaired electron and 62% of the atoms' spin on one P and one I, it has 1 P at 2.81 Å, 1 Sc at 2.83 Å and 1 Ag at 3.14 Å, where Se had 1 P at 2.19 Å, 1 Sc at 2.72 Å and 1 Ag at 2.89 Å, and lies 0.4 Å off the site. Stiff modes rule the phonons' mean energy, so the Huang–Rhys factor is a lower bound. The electron is taken from its band's edge, though by this method it first traps itself in this crystal, by perhaps 0.15 eV, which would lower the zero-phonon line by as much. In our tests in GaN, this method's emission peaks were 0.15 to 0.9 eV too low."]}, "run_times": {"this_property": ["Our DFT code, r²SCAN single point, 2 runs (20 atoms): 22 s (32 k-points) and 36 s (108 k-points) on 4 vCPUs (AMD EPYC).", "Our DFT code, r²SCAN single point with band energies, 3 runs (20 atoms, 32 k-points): from 12 s (bands at 40 k-points) to 18 s (bands at 45 k-points) on 16 vCPUs (AMD EPYC), summing to 43 s.", "Our DFT code, r²SCAN single point with band energies (20 atoms, 48 k-points, bands at 4 k-points): 37 s on 4 vCPUs (AMD EPYC).", "Our DFT code, HSE06 single point with band energies (20 atoms, 32 k-points, bands at 3 k-points): 3.2 min on 16 vCPUs (AMD EPYC).", "Our DFT code, r²SCAN DFPT Γ-point phonons, permittivity and Born charges with their ground state (20 atoms, 48 k-points, further k-points of its own for the field's response): 2.1 min on 16 vCPUs (AMD EPYC).", "pydefect, finite-size charge corrections, 12 runs: 2 to 3 s each on 4 vCPUs, summing to 31 s.", "Its runs, timed or not, include those on the perfect crystal, and any on an element, but not those behind its hull of competing phases."]}}